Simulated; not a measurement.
{"material": "amorphous La₀.₉Sr₀.₁O₁.₄₅ on Si", "family": "amorphous insulators on silicon, germanium and other cubic channels", "design": {"channel": "Si", "host": "La", "guest": "Sr", "share": 0.1, "nitrogen": 0}, "what": "one periodic stack of amorphous La₀.₉Sr₀.₁O₁.₄₅ and Si(001), with two interfaces", "formula": "La36Sr4O74Si88", "method": "A stack is periodic, with two abrupt interfaces on Si(001), and has no native oxide, interlayer, hydrogen or fixed charge. The insulator has just enough extra anions to take the electrons of the faces' cut bonds. The insulator was melted and quenched between the faces by the learned potential PET-MAD, with every mass set to 25 u, under restraints that keep the channel whole, its back bonds free of anions, the anions apart and the film unpolarised. Then r²SCAN relaxed it for up to about eight steps at one k-point, with the channel's inner planes held, and lined up the two sides by the potentials at their atoms. The insulator's edges are medians over 6 cells of the glass alone, which PET-MAD quenched and r²SCAN relaxed. They are from PBE0 with 1/ε∞ of exact exchange, in one snapshot of PET-MAD's zero-point and 300 K vibrations. The channel's edges are HSE06's at r²SCAN's lattice, with the valence edge raised as spin–orbit coupling raises r²SCAN's. The code is our DFT code, but for the channel's lattice and spin–orbit shift and the glass's ε∞, which are VASP's.", "check_against_measurements": {"summary": "This method failed its check, against internal photoemission from one group on 12 channels and photoemission from seven groups on silicon. Between channels, a change in the insulator's conduction edge over the channel's valence edge was 0.68 eV off (root mean square), where 0.5 was allowed and predicting no change gives 0.70. A change of insulator was 0.69 eV off for electrons, against 0.64, and 0.87 for holes, against 0.92. Without silica, both were about twice as far off as predicting no change. Against internal photoemission, the conduction edges of insulators other than silica lay 0.5 eV too low on silicon, on average, and 0.5 eV too high on germanium. Barriers for holes were 0.7 eV too high on average, and Al₂O₃'s and HfO₂'s on silicon 0.9 to 2.3 eV too high. Nine of the alloy channels weren't compared, SiGe among them. The channel's gap, which the barrier for electrons subtracts, is unchecked, as are the density, the permittivity and the bonds.", "properties": {}}, "caveats": ["The potential feels no long-range field, and it sets where the ions near the interface end up, and so the interface's dipole. Melting eight pairs again in r²SCAN moved their mean barriers by up to 0.7 eV, and the standard errors leave that out.", "A stack has a gap if r²SCAN gives it over 0.3 eV at its one k-point. The others are averaged in, and the mean is unsound if they are the majority.", "By our own rule, a cell is partly crystallised if its cations' strongest Bragg peak is over half a perfect crystal's. Glassy ones have 0.15 to 0.4 of it, and some lie between.", "The hybrid's gaps of these glasses can miss those of real films by about 2 eV either way. Silica's is 9.9 eV against a measured 8.9 (Afanas'ev and Stesmans, 2000)."], "against_photoemission": "This very pair wasn't compared. In the check's AlLaO₃ on Si, the insulator's conduction edge over the channel's valence edge is within 0.1 eV of one group's measured value, and the barrier for holes is 0.36 eV above what follows from that group's gap of the insulator. In the check's LaLuO₃ on Si, the insulator's conduction edge over the channel's valence edge is 0.12 eV below one group's measured value, and the barrier for holes is 0.21 eV above what follows from that group's gap of the insulator. In the check's LaScO₃ on Si, the insulator's conduction edge over the channel's valence edge is 0.18 eV below one group's measured value, and the barrier for holes is within 0.1 eV of what follows from that group's gap of the insulator. This design may miss by another amount.", "this_stack": {"electron_barrier_ev": 1.311, "hole_barrier_ev": 2.28, "r2scan_gap_at_one_k_point_ev": 1.277}, "mean_of_all_stacks": {"electron_barrier_ev": 1.346, "hole_barrier_ev": 2.245, "percent_with_a_gap": 90.0}, "partly_crystallised": false, "strongest_bragg_peak_of_the_cations": 0.33, "mean_atom_of_the_channel_faces": {"bonds_to_insulator_anions": 2.0, "bonds_to_insulator_cations": 0.0, "bonds_along_the_face": 0.0, "share_with_under_four_bonds": 0.0}, "largest_force_left_ev_angstrom": 0.081, "quench_ps": 13.8, "structure_from_learned_potential": {"lattice_angstrom": [[10.88, 0.0, 0.0], [0.0, 10.88, 0.0], [0.0, 0.0, 31.881]], "sites_fractional": [["Si", 0.9932, 0.97, 0.4261], ["Si", 0.264, 0.2831, 0.4299], ["Si", 0.9707, 0.4814, 0.425], ["Si", 0.2814, 0.7519, 0.4242], ["Si", 0.4815, 0.974, 0.4294], ["Si", 0.7781, 0.253, 0.4226], ["Si", 0.4874, 0.4782, 0.4305], ["Si", 0.7672, 0.7728, 0.4239], ["Si", 0.1274, 0.3837, 0.3842], ["Si", 0.3709, 0.1262, 0.3903], ["Si", 0.1341, 0.8639, 0.3845], ["Si", 0.3899, 0.6166, 0.3826], ["Si", 0.6233, 0.3647, 0.3868], ["Si", 0.8912, 0.1182, 0.382], ["Si", 0.6231, 0.879, 0.3832], ["Si", 0.8676, 0.6233, 0.383], ["Si", 0.0068, 0.2531, 0.3408], ["Si", 0.2504, 0.0023, 0.3433], ["Si", 0.0005, 0.7468, 0.3416], ["Si", 0.2521, 0.5042, 0.3408], ["Si", 0.4969, 0.2442, 0.3434], ["Si", 0.752, 0.0023, 0.3411], ["Si", 0.5041, 0.7501, 0.3404], ["Si", 0.7427, 0.4954, 0.3419], ["Si", 0.125, 0.125, 0.2986], ["Si", 0.375, 0.375, 0.2986], ["Si", 0.125, 0.625, 0.2986], ["Si", 0.375, 0.875, 0.2986], ["Si", 0.625, 0.125, 0.2986], ["Si", 0.875, 0.375, 0.2986], ["Si", 0.625, 0.625, 0.2986], ["Si", 0.875, 0.875, 0.2986], ["Si", 0.0, 0.0, 0.2559], ["Si", 0.25, 0.25, 0.2559], ["Si", 0.0, 0.5, 0.2559], ["Si", 0.25, 0.75, 0.2559], ["Si", 0.5, 0.0, 0.2559], ["Si", 0.75, 0.25, 0.2559], ["Si", 0.5, 0.5, 0.2559], ["Si", 0.75, 0.75, 0.2559], ["Si", 0.125, 0.375, 0.2133], ["Si", 0.375, 0.125, 0.2133], ["Si", 0.125, 0.875, 0.2133], ["Si", 0.375, 0.625, 0.2133], ["Si", 0.625, 0.375, 0.2133], ["Si", 0.875, 0.125, 0.2133], ["Si", 0.625, 0.875, 0.2133], ["Si", 0.875, 0.625, 0.2133], ["Si", 0.0, 0.25, 0.1706], ["Si", 0.25, 0.0, 0.1706], ["Si", 0.0, 0.75, 0.1706], ["Si", 0.25, 0.5, 0.1706], ["Si", 0.5, 0.25, 0.1706], ["Si", 0.75, 0.0, 0.1706], ["Si", 0.5, 0.75, 0.1706], ["Si", 0.75, 0.5, 0.1706], ["Si", 0.125, 0.125, 0.128], ["Si", 0.375, 0.375, 0.128], ["Si", 0.125, 0.625, 0.128], ["Si", 0.375, 0.875, 0.128], ["Si", 0.625, 0.125, 0.128], ["Si", 0.875, 0.375, 0.128], ["Si", 0.625, 0.625, 0.128], ["Si", 0.875, 0.875, 0.128], ["Si", 0.9999, 0.9985, 0.0836], ["Si", 0.2468, 0.2552, 0.0854], ["Si", 0.9952, 0.5025, 0.0849], ["Si", 0.255, 0.7491, 0.0832], ["Si", 0.5002, 0.9976, 0.0847], ["Si", 0.7495, 0.2538, 0.0842], ["Si", 0.4977, 0.5001, 0.0828], ["Si", 0.7491, 0.7541, 0.0846], ["Si", 0.1171, 0.3776, 0.0418], ["Si", 0.3778, 0.1318, 0.0447], ["Si", 0.1333, 0.8778, 0.0402], ["Si", 0.3758, 0.6236, 0.0366], ["Si", 0.6285, 0.3803, 0.0392], ["Si", 0.8716, 0.1261, 0.0414], ["Si", 0.6236, 0.8735, 0.0398], ["Si", 0.8757, 0.6326, 0.0414], ["Si", 0.0114, 0.232, 0.9982], ["Si", 0.2385, 0.0327, 0.0004], ["Si", 0.0241, 0.7351, 0.9992], ["Si", 0.2217, 0.5151, 0.9969], ["Si", 0.5151, 0.2351, 0.9995], ["Si", 0.7274, 0.0236, 0.999], ["Si", 0.5232, 0.7311, 0.9938], ["Si", 0.7368, 0.527, 0.9972], ["O", 0.0364, 0.0016, 0.474], ["O", 0.0266, 0.8591, 0.5658], ["O", 0.2071, 0.1081, 0.611], ["O", 0.994, 0.5332, 0.4724], ["O", 0.1589, 0.4502, 0.7834], ["O", 0.5068, 0.5156, 0.704], ["La", 0.5197, 0.7768, 0.5097], ["La", 0.0013, 0.4794, 0.9157], ["O", 0.4922, 0.8011, 0.8076], ["La", 0.1799, 0.4962, 0.5073], ["O", 0.3044, 0.9828, 0.7409], ["O", 0.9845, 0.7923, 0.9546], ["La", 0.9891, 0.3238, 0.8068], ["O", 0.8767, 0.8116, 0.7988], ["O", 0.117, 0.6213, 0.9833], ["O", 0.6159, 0.1244, 0.9859], ["O", 0.388, 0.9161, 0.8794], ["La", 0.8385, 0.1404, 0.8944], ["O", 0.1557, 0.1575, 0.8034], ["La", 0.1784, 0.8315, 0.7077], ["Sr", 0.1944, 0.8407, 0.5201], ["O", 0.8803, 0.0834, 0.5471], ["O", 0.3689, 0.3884, 0.4451], ["La", 0.8216, 0.8109, 0.9062], ["Sr", 0.806, 0.5973, 0.8163], ["La", 0.8714, 0.8663, 0.5198], ["O", 0.8081, 0.6639, 0.6615], ["Sr", 0.8591, 0.3332, 0.6063], ["O", 0.7254, 0.7354, 0.4714], ["O", 0.6617, 0.4007, 0.6379], ["La", 0.6777, 0.8999, 0.8044], ["O", 0.3314, 0.5951, 0.8345], ["O", 0.1286, 0.136, 0.9901], ["O", 0.0107, 0.8439, 0.6568], ["O", 0.0607, 0.3448, 0.5501], ["O", 0.5561, 0.4364, 0.8285], ["O", 0.0161, 0.9879, 0.733], ["O", 0.1832, 0.2591, 0.4715], ["O", 0.2411, 0.3361, 0.6875], ["La", 0.5139, 0.0543, 0.9134], ["La", 0.6621, 0.1132, 0.5271], ["La", 0.0821, 0.483, 0.7136], ["O", 0.5907, 0.6148, 0.558], ["O", 0.24, 0.4492, 0.9516], ["O", 0.3688, 0.1842, 0.8697], ["La", 0.2444, 0.2469, 0.9258], ["O", 0.8902, 0.1559, 0.6481], ["La", 0.132, 0.6577, 0.8155], ["O", 0.1926, 0.6496, 0.6623], ["O", 0.1311, 0.3571, 0.8725], ["O", 0.8431, 0.1457, 0.8119], ["O", 0.8934, 0.4848, 0.7572], ["O", 0.682, 0.6662, 0.754], ["La", 0.686, 0.7401, 0.6073], ["La", 0.4084, 0.0219, 0.604], ["O", 0.1765, 0.8637, 0.8297], ["La", 0.4773, 0.619, 0.7697], ["La", 0.3947, 0.6324, 0.654], ["O", 0.481, 0.7913, 0.9502], ["La", 0.8702, 0.7912, 0.7212], ["O", 0.5469, 0.9971, 0.4742], ["O", 0.6749, 0.6597, 0.8764], ["O", 0.5482, 0.5392, 0.4715], ["O", 0.2364, 0.6849, 0.4668], ["O", 0.3846, 0.7434, 0.7175], ["O", 0.8473, 0.6703, 0.5568], ["La", 0.8444, 0.1387, 0.7168], ["O", 0.7979, 0.48, 0.9534], ["La", 0.3437, 0.0084, 0.8155], ["O", 0.509, 0.829, 0.6406], ["La", 0.6183, 0.2434, 0.8008], ["O", 0.4556, 0.0991, 0.671], ["O", 0.0083, 0.2676, 0.7342], ["O", 0.8748, 0.366, 0.438], ["Sr", 0.1592, 0.8795, 0.9088], ["O", 0.3694, 0.436, 0.6153], ["O", 0.7602, 0.182, 0.4666], ["La", 0.1873, 0.3325, 0.6165], ["O", 0.6732, 0.2876, 0.7307], ["O", 0.6471, 0.2182, 0.8833], ["O", 0.1718, 0.6279, 0.5567], ["O", 0.7266, 0.947, 0.7256], ["O", 0.9875, 0.643, 0.8702], ["La", 0.5042, 0.935, 0.7125], ["O", 0.4557, 0.2685, 0.9541], ["La", 0.3167, 0.3668, 0.825], ["La", 0.4665, 0.7239, 0.8767], ["O", 0.7774, 0.9871, 0.9529], ["O", 0.979, 0.2668, 0.9495], ["O", 0.6276, 0.6239, 0.9809], ["O", 0.3804, 0.8603, 0.4421], ["O", 0.6824, 0.9535, 0.875], ["La", 0.731, 0.4967, 0.7051], ["O", 0.4005, 0.2756, 0.7645], ["O", 0.0188, 0.4522, 0.6406], ["O", 0.2891, 0.0201, 0.9524], ["O", 0.5104, 0.1805, 0.5701], ["O", 0.8786, 0.872, 0.4362], ["La", 0.6511, 0.4306, 0.8955], ["O", 0.9642, 0.9711, 0.8831], ["O", 0.3859, 0.8761, 0.5493], ["O", 0.542, 0.0521, 0.7852], ["O", 0.6754, 0.8915, 0.5501], ["La", 0.1967, 0.1689, 0.7322], ["La", 0.9825, 0.2126, 0.5013], ["La", 0.0123, 0.0184, 0.6144], ["O", 0.8457, 0.3972, 0.8659], ["La", 0.0077, 0.9827, 0.8084], ["O", 0.7355, 0.3494, 0.5405], ["La", 0.0271, 0.6663, 0.6114], ["La", 0.4707, 0.3048, 0.6947], ["O", 0.0733, 0.6936, 0.7449], ["La", 0.7611, 0.5352, 0.5081], ["La", 0.5469, 0.3969, 0.5797]]}, "structure_after_r2scan": {"lattice_angstrom": [[10.88, 0.0, 0.0], [0.0, 10.88, 0.0], [0.0, 0.0, 31.881]], "sites_fractional": [["Si", 0.992, 0.9686, 0.4267], ["Si", 0.2625, 0.2833, 0.4301], ["Si", 0.9689, 0.483, 0.4255], ["Si", 0.2808, 0.7503, 0.4247], ["Si", 0.4797, 0.9733, 0.4295], ["Si", 0.7776, 0.2539, 0.4232], ["Si", 0.4859, 0.4785, 0.431], ["Si", 0.7654, 0.7724, 0.4244], ["Si", 0.1264, 0.3841, 0.3845], ["Si", 0.3694, 0.126, 0.3907], ["Si", 0.1327, 0.863, 0.385], ["Si", 0.3891, 0.6165, 0.3827], ["Si", 0.6223, 0.3646, 0.3873], ["Si", 0.8906, 0.119, 0.3826], ["Si", 0.6219, 0.8791, 0.3835], ["Si", 0.8661, 0.6236, 0.383], ["Si", 0.0063, 0.2529, 0.3409], ["Si", 0.2498, 0.0011, 0.3433], ["Si", 0.9998, 0.7466, 0.3415], ["Si", 0.2516, 0.5036, 0.3407], ["Si", 0.496, 0.244, 0.3433], ["Si", 0.752, 0.0019, 0.3412], ["Si", 0.5038, 0.7499, 0.3404], ["Si", 0.7422, 0.4946, 0.3419], ["Si", 0.125, 0.125, 0.2986], ["Si", 0.375, 0.375, 0.2986], ["Si", 0.125, 0.625, 0.2986], ["Si", 0.375, 0.875, 0.2986], ["Si", 0.625, 0.125, 0.2986], ["Si", 0.875, 0.375, 0.2986], ["Si", 0.625, 0.625, 0.2986], ["Si", 0.875, 0.875, 0.2986], ["Si", 0.0, 0.0, 0.2559], ["Si", 0.25, 0.25, 0.2559], ["Si", 0.0, 0.5, 0.2559], ["Si", 0.25, 0.75, 0.2559], ["Si", 0.5, 0.0, 0.2559], ["Si", 0.75, 0.25, 0.2559], ["Si", 0.5, 0.5, 0.2559], ["Si", 0.75, 0.75, 0.2559], ["Si", 0.125, 0.375, 0.2133], ["Si", 0.375, 0.125, 0.2133], ["Si", 0.125, 0.875, 0.2133], ["Si", 0.375, 0.625, 0.2133], ["Si", 0.625, 0.375, 0.2133], ["Si", 0.875, 0.125, 0.2133], ["Si", 0.625, 0.875, 0.2133], ["Si", 0.875, 0.625, 0.2133], ["Si", 0.0, 0.25, 0.1706], ["Si", 0.25, 0.0, 0.1706], ["Si", 0.0, 0.75, 0.1706], ["Si", 0.25, 0.5, 0.1706], ["Si", 0.5, 0.25, 0.1706], ["Si", 0.75, 0.0, 0.1706], ["Si", 0.5, 0.75, 0.1706], ["Si", 0.75, 0.5, 0.1706], ["Si", 0.125, 0.125, 0.128], ["Si", 0.375, 0.375, 0.128], ["Si", 0.125, 0.625, 0.128], ["Si", 0.375, 0.875, 0.128], ["Si", 0.625, 0.125, 0.128], ["Si", 0.875, 0.375, 0.128], ["Si", 0.625, 0.625, 0.128], ["Si", 0.875, 0.875, 0.128], ["Si", 0.9991, 0.9992, 0.0842], ["Si", 0.2453, 0.2557, 0.086], ["Si", 0.9952, 0.5029, 0.0857], ["Si", 0.2536, 0.7493, 0.0838], ["Si", 0.4995, 0.9991, 0.0855], ["Si", 0.7488, 0.2533, 0.0848], ["Si", 0.4965, 0.5014, 0.0837], ["Si", 0.7482, 0.7543, 0.0854], ["Si", 0.1158, 0.3776, 0.0428], ["Si", 0.3762, 0.1328, 0.046], ["Si", 0.1307, 0.8774, 0.0412], ["Si", 0.3738, 0.6242, 0.0377], ["Si", 0.6266, 0.3807, 0.0411], ["Si", 0.8688, 0.1242, 0.042], ["Si", 0.6223, 0.8745, 0.0414], ["Si", 0.8739, 0.6317, 0.0429], ["Si", 0.0098, 0.231, 0.0005], ["Si", 0.237, 0.0326, 0.0024], ["Si", 0.0196, 0.7347, 0.0007], ["Si", 0.2192, 0.516, 0.9984], ["Si", 0.5127, 0.2379, 0.0013], ["Si", 0.7226, 0.0232, 0.9996], ["Si", 0.5217, 0.7336, 0.9963], ["Si", 0.7338, 0.5271, 0.9995], ["O", 0.0367, 0.9989, 0.4745], ["O", 0.0234, 0.8538, 0.5665], ["O", 0.1998, 0.105, 0.6161], ["O", 0.9906, 0.5363, 0.4729], ["O", 0.1498, 0.4491, 0.7849], ["O", 0.4983, 0.5129, 0.7056], ["La", 0.5169, 0.7761, 0.5106], ["La", 0.9918, 0.4756, 0.9172], ["O", 0.4745, 0.7991, 0.8081], ["La", 0.1762, 0.4916, 0.5075], ["O", 0.2947, 0.98, 0.7418], ["O", 0.9752, 0.7885, 0.9563], ["La", 0.9808, 0.3213, 0.8082], ["O", 0.8657, 0.8052, 0.8024], ["O", 0.1138, 0.6215, 0.986], ["O", 0.6103, 0.1244, 0.9891], ["O", 0.3718, 0.9124, 0.8823], ["La", 0.8384, 0.1466, 0.896], ["O", 0.1439, 0.1543, 0.8046], ["La", 0.1705, 0.8302, 0.7073], ["Sr", 0.1911, 0.8344, 0.5209], ["O", 0.876, 0.0796, 0.5472], ["O", 0.3683, 0.3874, 0.4455], ["La", 0.8113, 0.8037, 0.9061], ["Sr", 0.7924, 0.5904, 0.8187], ["La", 0.8675, 0.8635, 0.5206], ["O", 0.7961, 0.6607, 0.6642], ["Sr", 0.8535, 0.3308, 0.6066], ["O", 0.7233, 0.7335, 0.4717], ["O", 0.6581, 0.4004, 0.6387], ["La", 0.6648, 0.8901, 0.8041], ["O", 0.3217, 0.592, 0.8374], ["O", 0.127, 0.1357, 0.9931], ["O", 0.998, 0.8399, 0.6569], ["O", 0.0561, 0.3398, 0.5503], ["O", 0.5479, 0.4274, 0.8314], ["O", 0.0059, 0.9869, 0.7331], ["O", 0.1827, 0.2599, 0.4721], ["O", 0.2285, 0.3339, 0.6899], ["La", 0.5078, 0.043, 0.9156], ["La", 0.6573, 0.1127, 0.5274], ["La", 0.0715, 0.4813, 0.7152], ["O", 0.5794, 0.6151, 0.5609], ["O", 0.2396, 0.4524, 0.953], ["O", 0.3597, 0.1829, 0.8719], ["La", 0.2429, 0.2487, 0.9272], ["O", 0.8812, 0.1514, 0.6481], ["La", 0.1215, 0.6566, 0.8174], ["O", 0.1864, 0.6489, 0.6616], ["O", 0.1215, 0.3516, 0.8751], ["O", 0.8359, 0.1435, 0.8151], ["O", 0.8839, 0.4887, 0.7586], ["O", 0.6673, 0.6672, 0.7578], ["La", 0.6802, 0.7394, 0.6083], ["La", 0.4036, 0.0199, 0.6053], ["O", 0.1628, 0.8627, 0.8317], ["La", 0.4627, 0.6168, 0.7708], ["La", 0.3889, 0.6307, 0.6543], ["O", 0.4799, 0.7946, 0.9529], ["La", 0.8619, 0.7862, 0.7226], ["O", 0.5436, 0.9968, 0.4744], ["O", 0.6661, 0.6444, 0.8803], ["O", 0.5452, 0.538, 0.4726], ["O", 0.2396, 0.6822, 0.4677], ["O", 0.3744, 0.7398, 0.718], ["O", 0.8407, 0.6648, 0.5576], ["La", 0.8321, 0.1361, 0.7164], ["O", 0.7911, 0.4766, 0.9559], ["La", 0.3338, 0.0038, 0.817], ["O", 0.5016, 0.8289, 0.6419], ["La", 0.6107, 0.2375, 0.8024], ["O", 0.4532, 0.0954, 0.6719], ["O", 0.9942, 0.267, 0.7358], ["O", 0.8733, 0.3677, 0.4388], ["Sr", 0.1498, 0.8828, 0.9099], ["O", 0.3689, 0.4249, 0.6205], ["O", 0.7602, 0.1832, 0.4673], ["La", 0.1807, 0.3314, 0.6186], ["O", 0.6657, 0.2847, 0.7322], ["O", 0.6411, 0.2056, 0.8851], ["O", 0.1708, 0.6197, 0.558], ["O", 0.7195, 0.9441, 0.727], ["O", 0.975, 0.6374, 0.8717], ["La", 0.4957, 0.9314, 0.7135], ["O", 0.4561, 0.2757, 0.956], ["La", 0.3088, 0.3647, 0.8259], ["La", 0.4627, 0.725, 0.8783], ["O", 0.7628, 0.9875, 0.9523], ["O", 0.9758, 0.2643, 0.952], ["O", 0.6276, 0.6278, 0.9847], ["O", 0.3791, 0.8596, 0.4421], ["O", 0.6498, 0.9199, 0.8765], ["La", 0.7193, 0.4938, 0.7067], ["O", 0.3919, 0.2738, 0.7661], ["O", 0.0102, 0.4497, 0.642], ["O", 0.2866, 0.02, 0.9545], ["O", 0.5081, 0.1779, 0.5713], ["O", 0.8764, 0.872, 0.4368], ["La", 0.6385, 0.4205, 0.8982], ["O", 0.9512, 0.9704, 0.8841], ["O", 0.3813, 0.8735, 0.5503], ["O", 0.5329, 0.0482, 0.7875], ["O", 0.6719, 0.8906, 0.5505], ["La", 0.1824, 0.1645, 0.7332], ["La", 0.9804, 0.2081, 0.5013], ["La", 0.0048, 0.0152, 0.6149], ["O", 0.8384, 0.3851, 0.8698], ["La", 0.9947, 0.9793, 0.8093], ["O", 0.7285, 0.349, 0.5415], ["La", 0.0204, 0.6625, 0.6118], ["La", 0.4591, 0.3018, 0.6956], ["O", 0.0677, 0.6949, 0.7461], ["La", 0.7586, 0.5314, 0.5081], ["La", 0.5421, 0.3951, 0.5813]]}, "definitions": "The barrier for holes is the channel's valence edge less the insulator's, and that for electrons is the insulator's conduction edge less the channel's. By our own rule, the glass's valence edge passes over one filled level for every 20 anions, which in oxides usually puts it 0.2 to 0.7 eV under the highest, and with nitrogen can put it further. Its conduction edge passes over up to as many empty levels that are spread over fewer than ten atoms.", "run_times": ["r²SCAN and HSE06 on the channel's crystal in our DFT code (8 atoms): 26 s on 16 vCPUs (Intel Xeon).", "melt, quench and vibrations of the glass with PET-MAD, 6 runs (93 atoms): 1,514 to 1,642 s each on 4 vCPUs (AMD EPYC).", "r²SCAN relaxation of the glass in our DFT code, 6 runs (93 atoms): 165 to 1,077 s each on 16 vCPUs (AMD EPYC, Intel Xeon).", "levels of the glass in our DFT code, once with HSE06 and twice with dielectric-dependent PBE0, 6 runs (93 atoms): 235 to 712 s each on 16 vCPUs (AMD EPYC, Intel Xeon).", "melt and quench of the insulator on the channel with PET-MAD, 10 runs (202 atoms): 482 to 1,127 s each on 16 vCPUs (AMD EPYC, Intel Xeon).", "r²SCAN relaxation of the stack in our DFT code, 10 runs (202 atoms): 127 to 354 s each on 16 vCPUs (AMD EPYC, Intel Xeon)."]}